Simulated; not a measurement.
{"formula": "C5H10N2S5", "space_group": "P-1", "property": "effective masses", "method": {"name": "r²SCAN+rVV10 without spin–orbit coupling or phonons, as the bare bands' conductivity masses, averaged over each edge's carriers at 300 K", "program": "The DFT code and BoltzTraP2 26.3.1"}, "notes": ["A carrier's mass is the harmonic mean over directions.", "The distance to the next band is the least at one k-point, among the states within 0.1 eV of the edge.", "A density-of-states mass gives the effective density of states at 300 K, and can lie under the conductivity mass where a band isn't parabolic.", "Values are capped at 50 mₑ. A heavier mass is only rough, and the interpolation's noise can make it far too light.", "Coordinates of k are in the reciprocal axes of the conventional cell.", "The remaining notes are on the crystal's structure and ground state.", "In a crystal of molecules, the gap in r²SCAN+rVV10 was typically 35 to 45% narrower than by G₀W₀ in our tests."], "values": {"electron_mass_mₑ": 3.1, "electron_masses_by_direction_mₑ": {"at 9° from a": 1.9, "at 10° from [011]": 3.6, "at 19° from [01−1]": 5.9}, "electron_density_of_states_mass_mₑ": 3.8, "effective_density_of_conduction_states_at_300_K_per_cm3": 1.8e+20, "conduction_bottom_at": "zone-boundary point k = (0.5, 0, −0.5)", "distance_to_the_next_conduction_band_eV": 0.05, "hole_mass_mₑ": 18, "hole_masses_by_direction_mₑ": {"at 3° from a": 10, "at 13° from c": 21, "at 8° from the normal to the ac plane": "over 50"}, "hole_density_of_states_mass_mₑ": 13, "effective_density_of_valence_states_at_300_K_per_cm3": 1.2e+21, "valence_top_at": "zone-boundary point k = (0, 0, 0.5)", "distance_to_the_next_valence_band_eV": 0.0}, "structure": {"cell": {"a": 7.094, "b": 7.627, "c": 10.172, "alpha": 101.81, "beta": 97.39, "gamma": 102.63}, "sites": [["C", "2i", 0.0303, 0.1898, 0.2291], ["C", "2i", 0.1594, 0.3296, 0.79], ["C", "2i", 0.1904, 0.6932, 0.2674], ["C", "2i", 0.3109, 0.8712, 0.6592], ["C", "2i", 0.324, 0.2519, 0.1263], ["H", "2i", 0.0039, 0.6557, 0.3972], ["H", "2i", 0.0305, 0.2483, 0.0435], ["H", "2i", 0.1446, 0.1936, 0.8125], ["H", "2i", 0.1824, 0.4351, 0.8851], ["H", "2i", 0.2224, 0.9454, 0.6065], ["H", "2i", 0.2846, 0.3595, 0.7394], ["H", "2i", 0.3562, 0.1162, 0.1123], ["H", "2i", 0.3626, 0.3124, 0.0424], ["H", "2i", 0.4095, 0.3411, 0.2229], ["H", "2i", 0.4659, 0.9452, 0.686], ["N", "2i", 0.015, 0.6686, 0.3004], ["N", "2i", 0.1162, 0.2323, 0.1269], ["S", "2i", 0.1462, 0.1656, 0.3745], ["S", "2i", 0.2302, 0.8474, 0.8151], ["S", "2i", 0.2505, 0.7279, 0.1193], ["S", "2i", 0.283, 0.6385, 0.555], ["S", "2i", 0.3926, 0.6911, 0.3873]], "relaxed_in": "r²SCAN+rVV10", "starting_structure": "a measured one from the Crystallography Open Database"}, "ground_state": {"method": "r²SCAN+rVV10", "program": "dft", "energy_above_hull_meV_per_atom": 148, "magnetic_order": "none"}, "notes_on_the_results": {"notes": ["Holes, whose edge lies at the zone-boundary point k = (0, 0, 0.5): 10.0 mₑ at 3° from a, 21.3 at 13° from c and 57 at 8° from the normal to the ac plane, with a harmonic mean of 18.3. Their density-of-states mass, with all bands and valleys, is 13.0 mₑ. At the edge's own wavevector, the next band lies 0.08 eV lower. Among the states within 0.1 eV of the edge, that vertical distance falls to zero.", "The remaining notes are on the crystal's structure and ground state.", "Its volume ends 5% smaller than in the measured structure from which it began. The calculation leaves out thermal and zero-point expansion."], "on_the_method": {"known_error": "We have no test on crystals of molecules or on bands as narrow as its electrons' and holes', whose masses depend strongly on the functional, and whose real carriers often hop as small polarons."}}, "run_times": {"this_property": ["r²SCAN+rVV10 single point with band energies, 6 runs (44 atoms, 24 k-points): from 8 s (bands at 2 k-points) to 53 s (bands at 320 k-points) on 16 vCPUs, summing to 2.9 min.", "BoltzTraP2, band interpolation and Boltzmann transport (44 atoms, 11 bands, 430 irreducible k-points): 11 s on 4 vCPUs (Intel Xeon).", "Together these used 48 vCPU-minutes."]}}